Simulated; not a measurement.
{"formula": "Ba3Si2P4", "space_group": "C2/c", "property": "relaxed structure and formation energy", "method": {"name": "r²SCAN+rVV10", "program": "dft", "known_error": "On compounds with a large volume per atom in our tests, it missed measured formation enthalpies by 0.06 eV per atom and volumes by 1.7% on average. Its competing phases and elements may have used any of our builds. Put on one zero, their energies agreed within 0.13 meV per atom in nine of ten, but about one magnetic run in fifty ended in another state."}, "notes": ["A learned potential took the relaxation's first steps, and DFT finished it. No distortion of lower symmetry was looked for, except any that an order of spins or orbitals brings, so the crystal may be unstable against one.", "The hull is built from a list of measured and predicted phases of these elements, in the same method. Most of those were relaxed by a learned potential and then loosely by DFT, which in a few left the potential's cell as it was.", "A label such as Ba1 counts that element's sites, in the structure's order.", "The formation energy is relative to bcc Ba, diamond Si and black P (measured enthalpies usually start from red P or else from white P, which lies higher).", "Our list of phases has no other structure of this formula, so none was compared."], "caution": "Some of these results are doubtful; see the notes after them.", "values": {"formation_energy_eV_per_atom": -1.015, "energy_above_hull_meV_per_atom": 5, "cohesive_energy_eV_per_atom": 4.4, "band_gap_eV": 0.84, "gap_is_direct": false, "least_direct_gap_eV": 1.13, "density_g_per_cm3": 3.88, "volume_Å3_per_atom": 28.18, "magnetic_order": "none", "dimensions_of_bonding": 3, "is_polar": false, "nearest_neighbours_Å": {"Si–P": 2.24, "Ba–P": 3.18}, "neighbours": {"Ba1": "6 P (2 at 3.19, 2 at 3.22 and 2 at 3.34 Å) [BaP₆ octahedron, angles 74 to 100°]", "Ba2": "6 P (2 at 3.23, 2 at 3.26 and 2 at 3.47 Å) [BaP₆ octahedron, angles 85 to 98°]", "Ba3": "6 P (2 at 3.18, 2 at 3.20 and 2 at 3.49 Å) [BaP₆ octahedron, uneven bonds, angles 74 to 110°]", "Si": "3 P (1 at 2.24 and 2 at 2.31 Å) and 1 Si at 2.39 Å [SiP₃, with angles of 97, 115 and 116°]", "P1": "1 Si at 2.24 Å and 5 Ba at 3.18 to 3.34 Å", "P2": "2 Si at 2.31 Å (83° apart) and 4 Ba at 3.20 to 3.49 Å"}, "shortest_distances_of_other_pairs_Å": {"Ba–Si": 3.72}, "lowest_mixture_of_other_formulas": [{"formula": "Ba2SiP2", "space_group": "P2_1/c", "share_of_atoms": 0.556, "formation_energy_eV_per_atom": -1.12, "structure_is_by_analogy": true}, {"formula": "BaSiP2", "space_group": "C2/c", "share_of_atoms": 0.444, "formation_energy_eV_per_atom": -0.895, "structure_is_from": "Alexandria"}], "energy_above_that_mixture_meV_per_atom": 5}, "structure": {"cell": {"a": 9.399, "b": 16.993, "c": 7.53, "beta": 122.49}, "sites": [["Ba", "4e", 0, 0.0559, 0.25], ["Ba", "4e", 0, 0.5641, 0.25], ["Ba", "4e", 0, 0.8068, 0.25], ["Si", "8f", 0.1507, 0.3173, 0.3456], ["P", "8f", 0.2392, 0.4239, 0.256], ["P", "8f", 0.2452, 0.1982, 0.2998]], "relaxed_in": "r²SCAN+rVV10", "before_relaxation": {"source": "a guess, made by putting other elements into another crystal's structure, and relaxing or resizing it with learned potentials", "space_group": "C2/c", "cell": {"a": 9.386, "b": 17.093, "c": 7.57, "beta": 122.65}, "sites": [["Ba", "4e", 0, 0.0539, 0.25], ["Ba", "4e", 0, 0.5637, 0.25], ["Ba", "4e", 0, 0.8069, 0.25], ["Si", "8f", 0.1519, 0.3173, 0.3465], ["P", "8f", 0.2394, 0.4235, 0.2566], ["P", "8f", 0.2441, 0.1982, 0.3009]]}}, "notes_on_the_results": {"notes": ["Through its 6 P, Ba1 shares edges with 9 Ba and 2 Si, and corners with 4 Ba (Ba–P–Ba 162 to 169°) and 4 Si. Through its 6 P, Ba2 shares edges with 9 Ba, and corners with 4 Ba (Ba–P–Ba 169 to 172°) and 8 Si. Through its 6 P, Ba3 shares edges with 8 Ba and 2 Si, and corners with 4 Ba (Ba–P–Ba 162 to 172°) and 6 Si. Through its 3 P, Si shares edges with 2 Ba and 1 Si, and corners with 9 Ba.", "The relaxed crystal is itself among the listed phases, one built by analogy with a form of Ba₃Si₂As₄.", "No moments survive from a start with parallel spins.", "The band gap is indirect, from a point near k = (0.33, 0, −0.43) to Γ. The least direct gap lies at a point near k = (0.08, 0, −0.21). Here k is in the reciprocal axes of the conventional cell.", "At its size, the gap in r²SCAN+rVV10 is typically 20 to 40% too narrow, by our tests, and can be under half the real one."]}, "run_times": {"relaxation_and_ground_state": ["The learned potential PET-MAD, first guess at the structure, which DFT may not use (18 atoms): 16 s on 4 vCPUs (AMD EPYC).", "r²SCAN+rVV10 single point, 2 runs (18 atoms): 9 s (80 k-points) and 10 s (3×3×3 k-mesh, spin-polarised) on 16 vCPUs (AMD EPYC).", "r²SCAN+rVV10 relaxation (18 atoms, 36 k-points, 5 steps): 11 s on 16 vCPUs (AMD EPYC).", "r²SCAN+rVV10 single point with band energies, 3 runs (18 atoms, 48 k-points): from 10 s (bands at 25 k-points) to 16 s (bands at 98 k-points) on 16 vCPUs (AMD EPYC), summing to 36 s.", "Together these used 19 vCPU-minutes."]}}